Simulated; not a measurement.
{"material": "amorphous Ge₃₀Se₇₀", "family": "infrared chalcogenide glasses", "design": {"base": "Se", "second": "Ge", "second_percent": 30, "third": null, "third_percent": 0, "fourth": null, "fourth_percent": 0}, "nominal_atomic_percent": {"Ge": 30.0, "Se": 70.0}, "method": "One cell of this glass, which learned potentials quenched from the melt and DFT then relaxed. One cell's values scatter about the glass's. The melts were cooled under a load, which was chosen to bring six trial glasses near their measured densities. So fast a quench leaves more disorder than a real glass has, and the composition may really crystallise or unmix. VASP then calculated the cells in r²SCAN+rVV10 at one k-point, without spin. A cell counts as relaxed if no force is over 0.15 eV/Å. A learned potential proposes how the ions follow a strain or a field, and directions in which it slides are pinned. That can leave one cell's modulus a fifth too high. The moduli are Voigt's averages, an upper bound. Neighbours are counted within 0.4 Å of the sum of their covalent radii but not across four-membered rings, and their means are over the atoms. The mean bond length averages each kind of bond's median. The formation energy is from the elements' crystals and molecules, whose runs had their own cutoff and k-meshes, with no correction. The electrons' responses are plain r²SCAN's. The spectrum is of independent electrons on a finer mesh, with the empty bands raised by HSE06's shift. Tauc's line is fitted where α is 100,000 to 400,000 per cm. The index is at 1550 nm, from that spectrum alone. The index leaves out the defects' absorption, below the Tauc gap or under 0.25 eV in r²SCAN. A nearly gapless cell's index can be a fifth from the others'.", "check_against_measurements": {"summary": "Against measurements on chalcogenide films and glasses, this method's mean error, and its root-mean-square error in a change, were: density 3% low and 4% (32 cases, and 1 with no value); Young's modulus 14% low and 20% (32 cases); index 7% high and 11% (18 cases); dielectric constant κ 4% high and 24% (8 cases, and 2 with no value); Tauc gap 22% low and 29% (27 cases). Over amorphous materials of all sorts, they were 1% high and 2% for 50 bond lengths, and 1% high and 13% for 53 coordination numbers. Between like materials the Tauc gap did no better than predicting no change. There were too few cases to judge dielectric constant κ. No formation energy or thermal conductivity was compared.", "properties": {"density": {"bar": "met", "least_change_taken_as_resolved": "10%"}, "Young's modulus": {"bar": "missed, with an error in a change of 20%, against a bar of 13% and 44% for predicting no change", "least_change_taken_as_resolved": "22%"}, "refractive index": {"bar": "missed, with an error in a change of 11%, against a bar of 3.5% and 22% for predicting no change", "least_change_taken_as_resolved": "13%"}, "mean bond length": {"bar": "missed, with an error in a change of 2.7% among films, against a bar of 2% and 22% for predicting no change", "least_change_taken_as_resolved": "4%"}, "mean coordination number": {"bar": "missed, with an error in a change of 13% (15% among films), against a bar of 10% and 69% for predicting no change", "least_change_taken_as_resolved": "17%"}}, "failed": {"Tauc gap, between like materials": "an error in a change of 29%, against a bar of 9% and 24% for predicting no change"}}, "atoms_in_the_cell": {"Ge": 30, "Se": 70}, "density_g_per_cm3": 4.026, "youngs_modulus_gpa": 16.336, "mean_coordination": 2.62, "mean_bond_length_angstrom": 2.378, "formation_energy_ev_per_atom": -0.188, "static_dielectric_constant": 7.785, "refractive_index": 2.408, "tauc_gap_ev": 1.288, "bulk_modulus_gpa": 11.889, "shear_modulus_gpa": 6.426, "electronic_dielectric_constant": 5.684, "hse06_gap_between_levels_at_gamma_ev": 1.858, "failures": [], "structure_from_the_learned_potential": {"cubic_cell_side_angstrom": 14.696, "positions_angstrom": {"Ge": [[2.216, 3.47, 2.465], [12.562, 0.903, 13.071], [3.105, 9.092, 0.603], [11.435, 2.399, 1.754], [5.119, 0.366, 13.508], [3.638, 0.575, 4.872], [3.918, 11.823, 14.559], [6.21, 12.857, 5.921], [7.909, 1.814, 0.393], [10.394, 3.206, 5.496], [6.299, 9.334, 13.639], [9.091, 8.686, 11.168], [4.967, 4.61, 8.561], [2.982, 4.786, 5.634], [6.075, 6.941, 11.02], [6.206, 5.917, 5.067], [6.17, 3.392, 12.12], [0.404, 6.454, 11.854], [9.675, 12.656, 5.082], [12.755, 9.457, 11.205], [12.039, 3.107, 8.5], [0.95, 13.787, 9.637], [12.789, 12.478, 11.454], [1.964, 5.734, 0.344], [12.976, 11.946, 3.958], [13.491, 3.846, 11.57], [10.937, 9.388, 5.369], [8.605, 4.415, 2.752], [3.953, 13.637, 9.163], [8.729, 10.739, 7.973]], "Se": [[4.929, 3.964, 4.432], [6.923, 3.816, 1.214], [6.362, 0.074, 0.807], [6.468, 14.396, 11.608], [1.675, 0.6, 6.189], [0.559, 3.854, 0.775], [12.572, 10.612, 1.984], [8.022, 6.532, 3.687], [0.378, 13.03, 11.815], [0.233, 4.934, 10.019], [7.757, 13.883, 4.455], [6.172, 2.939, 9.769], [12.478, 5.208, 7.411], [2.638, 10.285, 13.307], [13.39, 5.558, 13.228], [10.388, 5.435, 6.353], [5.228, 7.966, 0.595], [9.878, 12.721, 7.454], [11.486, 7.501, 4.021], [8.615, 8.732, 13.52], [6.516, 10.737, 6.931], [5.838, 14.515, 7.699], [3.324, 10.993, 2.017], [3.33, 1.312, 2.615], [8.139, 2.136, 12.704], [13.61, 1.145, 1.624], [4.201, 12.93, 4.677], [4.782, 7.752, 4.625], [3.809, 5.038, 1.637], [8.087, 7.039, 9.783], [0.441, 12.887, 3.589], [13.225, 8.55, 2.816], [11.247, 7.685, 10.948], [0.155, 0.365, 4.437], [2.638, 0.763, 9.894], [5.247, 12.548, 10.798], [2.91, 3.729, 7.731], [11.517, 13.818, 4.182], [8.683, 10.89, 10.359], [2.272, 12.148, 8.45], [5.28, 9.079, 11.532], [0.322, 8.712, 11.128], [14.161, 2.072, 8.121], [12.915, 10.587, 5.896], [9.65, 0.774, 1.618], [6.4, 5.594, 12.942], [1.276, 7.8, 1.316], [6.283, 11.615, 14.266], [3.185, 7.096, 6.199], [2.574, 6.071, 12.781], [9.349, 10.564, 4.069], [10.67, 4.746, 1.717], [14.552, 1.803, 12.117], [12.199, 2.561, 4.188], [11.299, 14.306, 11.51], [13.748, 14.449, 8.323], [8.336, 2.801, 4.456], [11.388, 2.743, 13.898], [11.306, 3.447, 10.715], [3.093, 13.939, 13.929], [12.635, 11.142, 9.505], [13.063, 14.118, 0.177], [10.294, 1.889, 7.478], [1.068, 4.194, 4.428], [4.149, 6.418, 9.775], [4.263, 2.551, 13.234], [5.39, 1.668, 6.16], [9.831, 8.708, 7.36], [6.866, 5.283, 7.246], [12.268, 10.828, 13.08]]}}, "structure_relaxed_by_dft": {"cubic_cell_side_angstrom": 14.703, "positions_angstrom": {"Ge": [[2.201, 3.428, 2.454], [12.584, 0.935, 13.078], [2.972, 9.094, 0.49], [11.427, 2.406, 1.739], [5.133, 0.386, 13.495], [3.7, 0.516, 4.861], [3.851, 11.847, 14.516], [6.278, 12.847, 5.952], [7.916, 1.803, 0.377], [10.392, 3.235, 5.471], [6.179, 9.327, 13.603], [9.048, 8.715, 11.168], [4.997, 4.578, 8.528], [2.993, 4.695, 5.625], [6.075, 6.945, 10.991], [6.181, 5.896, 5.042], [6.184, 3.411, 12.115], [0.446, 6.443, 11.806], [9.765, 12.674, 5.165], [12.746, 9.454, 11.255], [12.032, 3.161, 8.473], [0.876, 13.864, 9.682], [12.755, 12.5, 11.504], [1.929, 5.687, 0.276], [13.038, 11.989, 3.982], [13.515, 3.846, 11.527], [11.071, 9.423, 5.503], [8.595, 4.416, 2.733], [3.899, 13.63, 9.211], [8.798, 10.779, 8.045]], "Se": [[4.926, 3.942, 4.394], [6.902, 3.789, 1.207], [6.378, 0.054, 0.78], [6.468, 14.395, 11.599], [1.763, 0.494, 6.219], [0.553, 3.785, 0.736], [12.637, 10.603, 2.063], [7.959, 6.539, 3.633], [0.335, 13.066, 11.856], [0.269, 4.911, 9.974], [7.854, 13.916, 4.55], [6.195, 2.926, 9.773], [12.446, 5.253, 7.362], [2.575, 10.35, 13.208], [13.449, 5.555, 13.204], [10.333, 5.459, 6.343], [5.09, 7.956, 0.535], [9.942, 12.768, 7.543], [11.588, 7.531, 4.157], [8.479, 8.673, 13.502], [6.591, 10.735, 6.98], [5.848, 14.492, 7.733], [3.16, 10.985, 1.938], [3.377, 1.289, 2.606], [8.12, 2.098, 12.672], [13.572, 1.124, 1.702], [4.312, 12.885, 4.629], [4.744, 7.731, 4.665], [3.742, 5.082, 1.665], [8.038, 7.151, 9.683], [0.469, 12.944, 3.538], [13.355, 8.604, 3.013], [11.206, 7.687, 11.09], [0.204, 0.375, 4.5], [2.626, 0.777, 9.954], [5.218, 12.536, 10.82], [2.944, 3.656, 7.734], [11.576, 13.865, 4.231], [8.694, 10.945, 10.429], [2.179, 12.179, 8.518], [5.198, 9.067, 11.482], [0.302, 8.695, 11.067], [14.147, 2.121, 8.008], [13.016, 10.688, 5.973], [9.653, 0.768, 1.597], [6.546, 5.607, 12.897], [1.094, 7.789, 1.065], [6.218, 11.604, 14.245], [3.163, 7.0, 6.219], [2.613, 6.017, 12.736], [9.444, 10.557, 4.204], [10.671, 4.783, 1.737], [14.568, 1.8, 12.061], [12.207, 2.589, 4.176], [11.264, 14.323, 11.57], [13.722, 14.527, 8.299], [8.334, 2.799, 4.43], [11.425, 2.787, 13.916], [11.318, 3.469, 10.7], [3.088, 13.988, 13.885], [12.621, 11.149, 9.56], [13.117, 14.154, 0.166], [10.295, 1.926, 7.469], [1.058, 4.083, 4.443], [4.159, 6.364, 9.762], [4.297, 2.599, 13.288], [5.434, 1.606, 6.176], [9.986, 8.773, 7.516], [6.894, 5.23, 7.205], [12.297, 10.833, 13.136]]}}, "run_times": ["melt and quench on a learned NEP in LAMMPS, and an anneal on PET-MAD-S 1.6, 6 runs (100 atoms): 702 to 845 s each on 4 vCPUs (AMD EPYC, Intel Xeon).", "r²SCAN+rVV10 relaxation in VASP, 6 runs (100 atoms): 324 to 1,566 s each on 16 vCPUs (AMD EPYC, Intel Xeon).", "r²SCAN response to a field in VASP, 4 runs (100 atoms): 1,149 to 2,587 s each on 16 vCPUs (AMD EPYC, Intel Xeon).", "r²SCAN+rVV10 force constants in VASP, 4 runs (100 atoms): 496 to 670 s each on 16 vCPUs (AMD EPYC).", "r²SCAN+rVV10 elastic constants in VASP, 6 runs (100 atoms): 757 to 1,183 s each on 16 vCPUs (AMD EPYC, Intel Xeon).", "HSE06 levels in VASP, 4 runs (100 atoms): 161 to 279 s each on 16 vCPUs (AMD EPYC, Intel Xeon).", "r²SCAN optical spectrum in VASP, 4 runs (100 atoms): 405 to 673 s each on 16 vCPUs (AMD EPYC, Intel Xeon)."]}